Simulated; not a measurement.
{"formula": "PdAuO2", "space_group": "P6_3/mmc", "property": "Mössbauer parameters", "of": {"nucleus": "197Au"}, "method": {"name": "r²SCAN", "program": "dft", "known_error": "Those of linear gold(I) were 11 to 38% too small, and those of square-planar gold(III) up to 1.9 mm/s off, most of all where the measured one is near zero. These runs use the DFT code's usual PAW data, as the ground state did."}, "notes": ["The hyperfine field rests on the calculated magnetic order, leaves out its orbital and dipolar parts, which can be as large, and isn't given as a value. It has hardly been tested at this nucleus, and may be several times off.", "Spin–orbit coupling is left out, which can move the gradients at and beside Au. In our tests it moved some heavy elements' by next to nothing, and Bi's in Bi₂Se₃ by over half.", "The gradients are those of the magnetic state, whose order, uneven filling of the orbitals or slight distortion can give a site a gradient or an asymmetry that the structure's symmetry forbids.", "The remaining notes are on the crystal's structure and ground state.", "Without a U, r²SCAN can turn an insulating oxide or halide with moments into a metal.", "r²SCAN can give a metal moments that are too large, or that the real one lacks, and can choose the wrong order."], "caution": "The crystal's structure or ground state is in some doubt; see the notes after the results.", "structure": {"cell": {"a": 3.221, "c": 12.05}, "sites": [["Pd", "2a", 0, 0, 0], ["Au", "2c", "1/3", "2/3", 0.25], ["O", "4f", "1/3", "2/3", 0.0821]], "relaxed_in": "r²SCAN", "starting_structure": "a calculated one from the Alexandria database"}, "values": {"sites": {"Au": {"isomer_shift_mm_per_s": null, "quadrupole_splitting_mm_per_s": -2.87, "Vzz_1e21_V_per_m2": -27.0, "asymmetry": 0, "Vzz_axis": "along c (towards a neighbouring O)", "contact_hyperfine_field_T": null}}}, "ground_state": {"method": "r²SCAN", "program": "dft", "energy_above_hull_meV_per_atom": 69, "magnetic_order": "antiferromagnetic"}, "notes_on_the_results": {"notes": ["The parameters are for atoms at rest. Velocities are for the γ ray of 77.3 keV. The splitting has the sign of eQVzz, for the ground level's tabulated quadrupole moment Q of +547 mb (Stone, IAEA, INDC(NDS)-0833, 2021).", "At Au the isomer shift comes out as +1.03 mm/s.", "At Au the calculation gives a contact hyperfine field of zero.", "By Löwdin's projections in the DFT code, Au's d orbitals hold 9.50 electrons, and dxy + dx²−y² − (dxz + dyz)/2 − dz² is +0.40, with z along the axis of Vzz. These counts move charge from anions to cations, so they compare only between sites with like neighbours, and to about 0.03 electron. A positive imbalance makes Vzz more positive, but uneven p orbitals, which aren't counted, often outweigh it.", "The isomer shift is against a source in Pt, from the density at the nucleus by a straight line that is fitted to the measured shifts of 12 sites. It misses those by nearly a fifth of their range, so the shift isn't given as a value.", "The remaining notes are on the crystal's structure and ground state.", "Another structure of this formula, one from the Materials Project in space group C2/m, lies 28 meV per atom below the crystal."]}, "run_times": {"this_property": ["r²SCAN single point with electric field gradients (8 atoms, 4,375 k-points, spin-polarised): 5.2 min on 4 vCPUs (Intel Xeon).", "r²SCAN single point with electric field gradients on a coarser k-mesh as a check (8 atoms, 2,400 k-points, spin-polarised): 58 s on 4 vCPUs (Intel Xeon).", "r²SCAN single point (8 atoms, 900 k-points, spin-polarised): 35 s on 16 vCPUs (Intel Xeon).", "Together these used 34 vCPU-minutes."]}}